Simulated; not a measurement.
{"formula": "CoGeTe", "space_group": "Pbca", "property": "point defect", "of": {"defect": "F on Te's site"}, "method": {"name": "r²SCAN supercell at one k-point, searched from several starting structures in PBEsol, corrected for its size, and set against HSE06's band edges", "program": "VASP 6.6.1, with our DFT code for the band edges and the permittivity, and pydefect 0.10.1 for the correction"}, "notes": ["Charges from +1 to −1 were calculated, in a supercell of 96 atoms whose images lie 12.4 Å apart. There, at one mean-value k-point, away from Γ, VASP relaxed 13 defect structures with PBEsol, and then, with r²SCAN, the best at each charge that the defect held. A relaxation stops, often at its first step in the second functional, once it is predicted to gain under 4 meV more in the first or 8 meV in the second, and that gain is counted. One that runs out of steps may have up to 50 meV left. The size correction (after Kumagai and Oba) uses a static permittivity of 31 to 33 by axis, from our DFT code's perturbation theory with r²SCAN. That functional gives this crystal a direct gap of only 0.34 eV, so the permittivity is a rough one, from a coarse k-mesh that avoids the points of high symmetry.", "F₂ is taken as no richer than at 1000 K and 1 bar, and all else is at 0 K."], "caution": "Some of these results are doubtful; see the notes after them.", "values": {"host_band_gap_eV": 0.79, "stable_charges": [1, 0], "transition_levels": [{"charges": "+1/0", "above_valence_band_eV": 0.21, "below_conduction_band_eV": 0.58}], "formation_energy_with_fermi_level_at_valence_band_top_eV": {"+1": 2.03, "0": 2.25, "-1": 3.22}, "formation_energy_with_fermi_level_in_mid_gap_eV": 2.25, "growth_for_these_energies": {"favours_the_defect": "most", "chemical_potentials_from_elements_at_0_K_eV": {"F": -3.33, "Te": -0.21}, "in_equilibrium_with": ["the phases into which the crystal would decompose, in its place", "solid CoTe₂ from the Materials Project", "solid CoF₂ from the Materials Project"]}, "unpaired_electrons": {"+1": 0, "0": 1}, "capture_of_a_carrier": {"charge_before": 1, "captures": "electron", "zero_phonon_line_eV": 0.58, "relaxation_energy_eV": 0.08, "mean_phonon_energy_meV": null, "huang_rhys_factor": null, "classical_barrier_to_nonradiative_capture_eV": null, "emission_peak_if_radiative_eV": 0.5, "emission_width_at_300_K_eV": 0.15}}, "structure": {"cell": {"a": 6.168, "b": 6.208, "c": 11.128}, "sites": [["Co", "8c", 0, 0.1105, 0.1108], ["Ge", "8c", 0.1631, 0.2256, 0.9315], ["Te", "8c", 0.1184, 0.0093, 0.6755]], "relaxed_in": "r²SCAN", "starting_structure": "a calculated one from the Materials Project"}, "ground_state": {"method": "r²SCAN", "program": "our DFT code", "energy_above_hull_meV_per_atom": 18, "magnetic_order": "none"}, "notes_on_the_results": {"notes": ["Aligned by the mean electrostatic potential, HSE06's valence-band top lies 0.23 eV below r²SCAN's, and its conduction-band bottom 0.33 eV above r²SCAN's, whose gap is 0.23 eV with the supercell's settings. These values leave out spin–orbit coupling, which hardly changes the ground state's gap. Unless it is said below, a deep level stays put while those edges move, so its depth changes by that edge's shift.", "No negative state was found to be stable in the gap (though the crossing (0/−1) lies only 0.18 eV inside the conduction band).", "At a charge of +1, it has 1 Ge at 2.10 Å and 1 Co at 2.16 Å, where Te had 3 Co at 2.57 to 2.60 Å and 1 Ge at 2.75 Å (of which 2 Co are now 2.97 to 3.24 Å away), and lies 0.7 Å off the site. At a charge of 0, with one unpaired electron and 63% of the atoms' spin on one Co, it has 1 Ge at 2.09 Å and 1 Co at 2.15 Å, where Te had 3 Co at 2.57 to 2.60 Å and 1 Ge at 2.75 Å (of which 2 Co are now 2.97 to 3.26 Å away), and lies 0.7 Å off the site.", "These energies put the crystal 18 meV per atom above its competing phases of other formulas, which is within the functional's error, so it is taken as level with them, which narrows the chemical potentials' range or fixes them.", "At a charge of +1 the defect can capture an electron from the conduction-band bottom, which frees 0.58 eV. The atoms then move, by 1.3 amu^½ Å in mass-weighted distance, and give 0.08 eV to phonons, so the emission peaks at 0.50 eV. They relax too little within the cell for the phonons' energy to be told from noise, but by a classical estimate the band is 0.15 eV wide at half its height at 300 K. As it came, that energy is 23 meV, for a Huang–Rhys factor of 3.5, which is only for information. The two states' parabolas cross 0.78 eV up, which is the classical barrier to capture without light. Any error in HSE06's gap passes into these energies. With so little relaxation the barrier can't be told from noise either. In our tests in GaN, this method's emission peaks were 0.15 to 0.9 eV too low.", "At a charge of −1 the extra electrons spread widely from each of the search's usual starting structures that settled in PBEsol, whose conduction band lies too low. So four distorted starting structures were relaxed again at a k-point where that band lies 0.30 eV higher. None gave a settled structure with those electrons localised in the gap. A DX centre isn't ruled out.", "At a charge of −1, where it isn't stable, the last carriers may be the band's own, which only so small a cell holds near the defect. The level (+1/0) lies inside r²SCAN's own valence band, and would leave the gap if it moved with that edge to HSE06's. Only the nearest neighbours are listed, so longer bonds may be left out. HSE06 may make the gap of a non-magnetic compound of Co far too wide, as it does pyrite's by over 1 eV, so levels may lie nearer one edge or both than is given. The edges' error also passes into the formation energies of charged states, and of those with a shallow or localised carrier.", "The remaining notes are on the crystal's structure and ground state.", "The ground state's band edges weren't searched for again with spin–orbit coupling, so its gap with that may be too wide.", "In r²SCAN, a gap as narrow as this crystal's is often half the real one, or less."], "on_the_method": {"known_error": "Twenty donors' levels were 0.15 eV from measured ones on average, but the seven deeper than 0.1 eV were 0.4 off and the worst 1.4; formation energies were 0.5 eV off for Schottky and Frenkel pairs, nearly all in halides, and a like calculation of neutral oxygen vacancies was 0.8 eV off."}}, "run_times": {"this_property": ["Our DFT code, r²SCAN single point (24 atoms, 24 k-points): 14 s on 4 vCPUs (AMD EPYC).", "Our DFT code, HSE06 single point with band energies, 3 runs (24 atoms, 54 k-points): from 6.4 min (bands at 4 k-points) to 9.2 min (bands at 10 k-points) on 32 vCPUs (AMD EPYC), summing to 24 min.", "Our DFT code, HSE06 single point (24 atoms, 54 k-points): 3.9 min on 32 vCPUs (AMD EPYC).", "Our DFT code, r²SCAN single point with band energies (24 atoms, 75 k-points, bands at 4 k-points): 10 s on 16 vCPUs (AMD EPYC).", "Our DFT code, r²SCAN DFPT permittivity and Born charges with their ground state (24 atoms, 18 k-points): 14 min on 16 vCPUs (AMD EPYC).", "Our DFT code, r²SCAN DFPT Γ-point phonons with their ground state (24 atoms, 18 k-points): 1.7 h on 16 vCPUs (AMD EPYC).", "pydefect, finite-size charge corrections, 12 runs: 2 to 5 s each on 4 vCPUs, summing to 30 s.", "Its runs, timed or not, include those on the perfect crystal, and any on an element, but not those behind its hull of competing phases."]}}